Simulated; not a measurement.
{"formula": "ThRhSb", "space_group": "F-43m", "property": "infrared spectrum", "method": {"name": "r²SCAN+rVV10, from the harmonic vibrations at Γ and the Born charges, with the response to a field in r²SCAN", "program": "dft", "known_error": "In our tests of r²SCAN on 200 measured infrared and Raman lines of 41 crystals, half of the frequencies were within 1.6% and nine in ten within 7%, soft ones worst, but no intensity was compared with a measurement."}, "notes": ["By symmetry, the optical modes are 2T2, seen in both Raman and infrared spectra.", "Only a few kinds of bond are examined in naming a mode's motion, so it may also stretch others.", "The lines are at their harmonic, transverse frequencies. Stability away from Γ wasn't calculated. Intensities are areas, averaged over directions and for a mole of the formula as it's written. A relative one has the largest as 100. Only the main shares of the kinetic energy are given.", "The values leave out spin–orbit coupling.", "The remaining notes are on the crystal's structure and ground state.", "Without spin–orbit coupling, a narrow gap in r²SCAN+rVV10 of a compound of Sb, Te, Hg or Tl can be too wide as well as too narrow."], "values": {"infrared_active_lines": 2, "strongest_line_cm-1": 121, "its_intensity_km_per_mol": 382, "total_intensity_km_per_mol": 522, "highest_polar_longitudinal_frequency_cm-1": 162, "lines": [{"frequency_cm-1": 121, "symmetry": "T2", "relative_intensity": 100, "raman_active": true, "kinetic_energy": "Rh 73%, Sb 22%", "motion": "stretches Rh–Sb"}, {"frequency_cm-1": 152, "symmetry": "T2", "relative_intensity": 37, "raman_active": true, "kinetic_energy": "Sb 51%, Th 44%"}]}, "structure": {"cell": {"a": 6.679}, "sites": [["Th", "4a", 0, 0, 0], ["Rh", "4c", 0.25, 0.25, 0.25], ["Sb", "4b", 0.5, 0.5, 0.5]], "relaxed_in": "r²SCAN+rVV10", "starting_structure": "a calculated one from the Materials Project"}, "ground_state": {"method": "r²SCAN+rVV10", "program": "dft", "energy_above_hull_meV_per_atom": 0, "magnetic_order": "none"}, "notes_on_the_results": {"notes": ["The Born charges, as means over directions and each element's atoms, are 3.46 for Th, −3.61 for Rh and 0.15 for Sb. A flat surface's strongest phonon polariton, at which the permittivity is −1, lies at 161 cm⁻¹, and most of its motion is that of lines of higher frequency than the one at 121 cm⁻¹."]}, "run_times": {"this_property": ["r²SCAN+rVV10 finite-difference Γ-point phonons with their ground state (3 atoms, 7×7×7 k-mesh): 23 s on 4 vCPUs (AMD EPYC).", "r²SCAN DFPT permittivity and Born charges with their ground state (3 atoms, 7×7×7 k-mesh, further k-points of its own for the field's response): 23 s on 4 vCPUs (AMD EPYC).", "Together these used 3.1 vCPU-minutes."]}}